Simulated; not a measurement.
{"formula": "BaZn(CN2)2", "space_group": "Pbca", "property": "Bader charges", "method": {"name": "r²SCAN, with Bader's analysis of the density", "program": "our DFT code", "known_error": "In our tests on over 100 crystals, our DFT code's and VASP's mean charges of an element differed by 0.01 e in the median, and by about 0.3 e at most, in perchlorates, where our DFT code's match a calculation with all the electrons."}, "notes": ["A Bader charge is not an oxidation state: in a salt it's usually smaller, and in an alloy it also counts how the atoms share the space.", "Our own script averages the atoms' charges, and gives any maximum of the density on a bond between two like atoms of a non-metal or metalloid to those atoms.", "The remaining notes are on the crystal's structure and ground state.", "The gap in r²SCAN is typically 20 to 30% too narrow, by our tests."], "structure": {"cell": {"a": 6.882, "b": 11.915, "c": 11.934}, "sites": [["Ba", "8c", 0.0385, 0.1599, 0.1283], ["Zn", "8c", 0.2217, 0.5816, 0.8753], ["C", "8c", 0.0209, 0.1122, 0.4245], ["C", "8c", 0.0967, 0.6329, 0.6699], ["N", "8c", 0.0086, 0.5809, 0.5973], ["N", "8c", 0.0917, 0.6523, 0.0068], ["N", "8c", 0.132, 0.0763, 0.3519], ["N", "8c", 0.1861, 0.6841, 0.7428]], "relaxed_in": "r²SCAN", "starting_structure": "a measured one from the Crystallography Open Database"}, "values": {"mean_charges_e": {"Ba": 1.63, "Zn": 1.23, "C": 1.74, "N": -1.59}, "mean_basin_volumes_Å3": {"Ba": 25.4, "Zn": 11.5, "C": 7.0, "N": 17.8}}, "ground_state": {"method": "r²SCAN", "program": "our DFT code", "energy_above_hull_meV_per_atom": 0, "magnetic_order": "none"}, "run_times": {"this_property": ["Our DFT code, r²SCAN single point with Bader charges (64 atoms, 54 k-points): 51 s on 16 vCPUs (AMD EPYC)."]}}